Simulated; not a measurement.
{"formula": "LaFeGeSi", "space_group": "P2_1/m", "property": "plasma frequency and Fermi velocity", "method": {"name": "r²SCAN", "program": "The DFT code and BoltzTraP2 26.3.1", "known_error": "In our tests on 28 metals, its plasma frequencies missed the measured ones by 13% in the median and were mostly too high, most of all in the magnets Fe and FeSn, at 1.7 and 2.6 times the measured."}, "notes": ["BoltzTraP2 interpolated the bands from 7652 irreducible k-points. The sums over the Fermi surface are at 300 K, without spin–orbit coupling, averaged over magnetic domains. The plasma frequency is Drude's, unscreened. All electrons are taken to have one mean free path λ, which isn't calculated. Correlations that make electrons heavier are left out.", "These are the figures of the magnetic order that is given, and can change much with that order.", "The remaining notes are on the crystal's structure and ground state.", "r²SCAN puts the magnetic metals Cr, Fe and Co too low in energy beside many of their compounds, so one that has been made can seem unstable, most of all where that element is among its competing phases.", "A non-collinear magnetic order, of which none was calculated, may be lower.", "r²SCAN can give a metal moments that are too large, or that the real one lacks, and can choose the wrong order."], "caution": "The crystal's structure or ground state is in some doubt; see the notes after the results.", "values": {"plasma_frequency_eV": 1.94, "rms_fermi_velocity_1e5_m_per_s": 2.76, "resistivity_times_mean_free_path_1e-16_ohm_m2": 39.2, "lowest_plasma_frequency_eV": 1.68, "highest_plasma_frequency_eV": 2.21, "resistivity_times_mean_free_path_along_best_axis_1e-16_ohm_m2": 31.7, "resistivity_times_mean_free_path_along_worst_axis_1e-16_ohm_m2": 50.2}, "structure": {"cell": {"a": 4.454, "b": 4.151, "c": 8.487, "beta": 103.52}, "sites": [["La", "2e", 0.1091, 0.25, 0.2083], ["Fe", "2e", 0.3813, 0.25, 0.6052], ["Ge", "2e", 0.446, 0.25, 0.902], ["Si", "2e", 0.8263, 0.25, 0.5044]], "relaxed_in": "r²SCAN", "starting_structure": "a calculated one from the Open Quantum Materials Database"}, "ground_state": {"method": "r²SCAN", "program": "dft", "energy_above_hull_meV_per_atom": 15, "magnetic_order": "antiferromagnetic"}, "notes_on_the_results": {"notes": ["The plasma frequency is 2.21 eV at 22° from [101], 1.90 along b and 1.68 at 14° from [10−1], with a root mean square of 1.94. On their own k-mesh, these sums have 0.36 states per eV and atom at the Fermi level.", "The resistivity times λ is 31.7 × 10⁻¹⁶ Ω m² at 26° from [101], 39.9 along b and 50.2 at 9° from [10−1], with a harmonic mean of 39.2.", "The remaining notes are on the crystal's structure and ground state.", "In its magnetic order, a distortion strains the crystal by up to 0.2% and shifts atoms by up to 0.03 Å, which is averaged out in the structure that is given."]}, "run_times": {"this_property": ["r²SCAN single point with band energies, 26 runs (16 atoms, 288 k-points, spin-polarised): from 71 s (bands at 122 k-points) to 2.1 min (bands at 555 k-points) on 16 vCPUs (AMD EPYC), summing to 44 min.", "BoltzTraP2, band interpolation and Boltzmann transport, 4 runs (16 atoms, 14 bands): from 6 s (122 irreducible k-points) to 52 s (2,774 irreducible k-points) on 4 vCPUs (AMD EPYC), summing to 74 s.", "BoltzTraP2, band interpolation and Boltzmann transport (16 atoms, 14 bands, 7,652 irreducible k-points): 2.5 min on 32 vCPUs (AMD EPYC).", "Together these used 13 vCPU-hours."]}}